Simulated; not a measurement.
{"step": "NH* + O* → OH* + N*", "face": "NiSi₂(111)", "about": "Part of a network of reactions for the thermal atomic layer deposition of NiSi2 on itself. The slab was cut from the crystal at rev-vdW-DF2's lattice (a = 5.437 Å), and is 10.9 Å thick, with its lowest 50% of atoms held and Si outermost. In rev-vdW-DF2 it had the lowest surface energy of 18 endings of 9 low-index faces that aren't polar, each in its smallest cell, at chemical potentials midway between those of the film's equilibria with its two neighbouring solids. In rev-vdW-DF2's tests of this slab with Cl, CO and an adatom, a finer k-mesh than the energies' moved an energy of adsorption by up to 0.02 eV (2.5%), a wider cell (where the site was the same) by 0.009 eV (1.1%), and more held layers by 0.01 eV (1.2%), where the percentages are of those energies' mean size.", "method": "Plane-wave PAW DFT in our DFT code. rev-vdW-DF2 made the structures and vibrations, from starts that learned potentials proposed, and r²SCAN+rVV10, optB88-vdW and RPBE are single points on those structures. optB88-vdW is close kin to rev-vdW-DF2, so their agreement shows little, and RPBE has no dispersion, so it binds large fragments too weakly. A star marks what is adsorbed. Each fragment is alone in its cell on a clean face, where a film that grows is crowded and rough. Energies are electronic, with no zero-point energy unless they say so. The slab is Ni36Si72, with its lowest 54 atoms held, in a cell of 1.15 nm² by 25 Å, with a dipole correction. Its k-mesh is 2×2 shifted for structures and 3×3 shifted for energies, which are extrapolated from a Gaussian smearing of 0.2 eV. Each energy had a search for lower electronic states. rev-vdW-DF2's also tested for a magnet, and the other methods have spin only where it found one. Wavenumbers are with the slab held still, so by the reduced mass the stretch of a bond to one of its atoms is too low, by up to about half where that atom is much the lighter. Reactants and products are each at their lowest found, and apart, from runs that aren't among those timed here. Atoms count as bonded within 1.22 times the sum of their covalent radii plus 0.1 Å, and hollows of different stacking aren't told apart.", "search": "The learned potential PET-MAD began 18 scans and 40 guesses with the bonds half made, and refined the lowest, which it also tried at 24 other places. Another learned potential climbed from 32 copies of the lowest tops. DFT tried 1 of the lowest paths, and a lower one may exist. Moves between sites and conformers are taken to be faster than the step. One calculator jumped between all these structures, which is the likely cause of any warning on its trajectory's energy.", "known_errors": ["Against 15 barriers of small molecules on Ru, Rh, Ir and NiAl, derived from measurements (three are those of functionals that match molecular beams, one of them RPBE), the mean absolute error was 0.41 eV (46% of the mean size) in rev-vdW-DF2, 0.50 (55%) in r²SCAN+rVV10, 0.35 (39%) in optB88-vdW and 0.16 (18%) in RPBE. On average rev-vdW-DF2 put the 7 from the gas 0.56 eV (77%) too low, the 5 splittings on the surface 0.29 eV (31%) too low and the 3 recombinations 0.28 eV (22%) too high. In rev-vdW-DF2, 29 differences between them of over 0.2 eV (0.87 on average) were 58% off, and 86% had the right sign. So rev-vdW-DF2 missed our pass mark (0.2 eV and 25%, with differences under 50% off and 85% right in sign). RPBE met it. Trends between faces are barely tested. No measured case had a halogen, a precursor or a large ligand, or was on Mo or a silicide.", "A random 162 steps were searched again on PET-MAD alone, about three times as hard and from another seed. In rev-vdW-DF2 its top was over 0.1 eV lower (about 14% of a typical barrier) in 24, and that much higher in 11. Only 10 of the lower ones were converged saddles that lead to the products, and those were at most 0.5 eV lower.", "As a test of the program alone, VASP made r²SCAN+rVV10 single points on the same structures for 1099 steps of smaller fragments without spin. Its barriers differed from our DFT code's by a mean 0.004 eV (0.6% of their mean size), and by at most 0.03."], "outcome": "The top is a saddle that was converged on DFT's forces, with a negative curvature along its mode. DFT relaxations from its two sides gave the structures before and after it. Those could stop at 0.05 eV/Å, so either may be a shelf and no true minimum.", "top_above_the_reactants_eV": {"rev-vdW-DF2": -0.11, "r²SCAN+rVV10": -0.16, "optB88-vdW": -0.06, "RPBE": -0.01, "range": "0.15 eV, of values near zero (0.10 eV without RPBE)"}, "reaction_energy_eV": {"rev-vdW-DF2": -0.07, "r²SCAN+rVV10": -0.1, "optB88-vdW": -0.07, "RPBE": -0.09, "range": "0.03 eV, of values near zero (0.03 eV without RPBE)", "signs": "agree"}, "rates": {"about": "By transition-state theory, at kT/h over the highest in free energy of the top and the two sides, with no tunnelling, diffusion or count of equivalent paths. Where two fragments meet, a constant is per site, and is to be multiplied by both coverages. The adsorbate's atoms vibrate harmonically on a rigid slab, with imaginary modes and those under 50 cm⁻¹ raised to that, which understates the entropy of what is loosely bound.", "°C": [200, 300, 400], "forward": {"rev-vdW-DF2_zero_point_change_to_the_top_eV": -0.11, "rev-vdW-DF2_prefactor_over_the_top_at_300_°C_per_s": "1.6e+12", "log10_rate_constant_per_s": {"rev-vdW-DF2": [13.0, 13.1, 13.1], "r²SCAN+rVV10": [13.0, 13.1, 13.1], "optB88-vdW": [13.0, 13.1, 13.1], "RPBE": [13.0, 13.1, 13.1], "range": [0.0, 0.0, 0.0], "range_without_RPBE": [0.0, 0.0, 0.0]}}, "backward": {"rev-vdW-DF2_zero_point_change_to_the_top_eV": -0.09, "rev-vdW-DF2_prefactor_over_the_top_at_300_°C_per_s": "8.6e+11", "log10_rate_constant_per_s": {"rev-vdW-DF2": [11.8, 12.0, 12.2], "r²SCAN+rVV10": [11.5, 11.7, 11.9], "optB88-vdW": [11.7, 12.0, 12.1], "RPBE": [11.6, 11.8, 12.0], "range": [0.3, 0.3, 0.3], "range_without_RPBE": [0.3, 0.3, 0.3]}}}, "in_rev-vdW-DF2": {"apart": {"NH*": "N to 1 Ni and 2 Si", "O*": "O to 1 Si", "N*": "N to 1 Ni and 2 Si", "OH*": "O to 1 Si"}, "along_the_path": {"before": {"eV_against_the_top_on_the_structures_mesh": -0.17, "parting_N1–H2_Å": 1.05, "forming_H2–O3_Å": 1.9, "bonded": "N to 1 Ni and 2 Si; O to 1 Si"}, "top": {"eV_against_the_top_on_the_structures_mesh": 0.0, "parting_N1–H2_Å": 1.28, "forming_H2–O3_Å": 1.25, "bonded": "N to 1 Ni and 2 Si; O to 1 Si"}, "after": {"eV_against_the_top_on_the_structures_mesh": -0.17, "parting_N1–H2_Å": 1.89, "forming_H2–O3_Å": 1.0, "bonded": "N to 1 Ni and 2 Si; O to 1 Si"}}, "at_the_top": {"bonds_to_the_slab_Å": {"N1–Si(s)": [1.82, 1.82], "N1–Ni(s)": [2.08], "O3–Si(s)": [1.6]}, "own_bonds_Å": {"N1–H2": 1.28, "H2–O3": 1.25}, "bader_charge_e": -2.66, "bader_charges_e": {"N1": -1.8, "H2": 0.54, "O3": -1.4}, "work_function_eV": {"clean": 4.74, "with_it": 5.16}, "d_band_centre_of_the_bonded_atoms_when_clean_eV": -2.67, "largest_move_of_a_slab_atom_Å": 0.41, "wavenumbers_cm-1": "1139i 161 269 443 512 654 781 1251 1396", "structure_Å": "N1 0.00 0.00 0.96; H2 1.02 -0.59 1.48; O3 2.10 -1.21 1.57; Ni(s) 0.61 -0.35 -0.99; Si(s) 0.37 1.63 0.24; Si(s) -1.23 -1.13 0.24; Si(s) 2.53 -1.46 0.04"}}, "notes": ["In rev-vdW-DF2, r²SCAN+rVV10, optB88-vdW the top lies below the reactants or the products, so the barrier is only the rise to the higher of those."], "notes_on_the_results": {"doubts": ["The minimum just after the top lies 0.27 eV below the products apart, so the way back from there is that much higher.", "The minimum just before the top, with the reactants side by side, lies 0.35 eV below them apart, so the barrier from there is that much higher."]}, "run_times": ["a search for a fragment's poses with the learned potential PET-MAD (110 atoms): 158 s on 16 vCPUs (AMD EPYC).", "a search for a step's saddles with the learned potential PET-MAD (111 atoms): 1,265 s on 16 vCPUs (AMD EPYC).", "rev-vdW-DF2 search for a saddle and its ends in our DFT code, with the learned potential PET-MAD choosing the steps (111 atoms): 222 s on 16 vCPUs (AMD EPYC).", "rev-vdW-DF2 relaxation of a slab in our DFT code (108 atoms): 33 s on 16 vCPUs (AMD EPYC).", "rev-vdW-DF2 single point on a slab in our DFT code, with a search for lower electronic states, 3 runs (108 to 111 atoms): 17 to 292 s each on 16 vCPUs (AMD EPYC).", "r²SCAN+rVV10 single point on a slab in our DFT code, with a search for lower electronic states, 2 runs (108 to 111 atoms): 141 to 189 s each on 16 vCPUs (AMD EPYC).", "optB88-vdW single point on a slab in our DFT code, with a search for lower electronic states, 2 runs (108 to 111 atoms): 29 to 35 s each on 16 vCPUs (AMD EPYC).", "RPBE single point on a slab in our DFT code, with a search for lower electronic states, 2 runs (108 to 111 atoms): 34 to 36 s each on 16 vCPUs (AMD EPYC).", "searches for saddles and their ends with a learned potential, and not DFT (111 atoms): 16 s on one shared H100.", "rev-vdW-DF2 force constants of an adsorbate by finite differences in our DFT code (111 atoms): 219 s on 16 vCPUs (AMD EPYC)."]}